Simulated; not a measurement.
{"formula": "La3SbO3", "space_group": "C2/m", "property": "point defect", "of": {"defect": "N on O's site", "site": ["O", "4i", 0.3392, 0, 0.9883]}, "method": {"name": "HSE06 supercell at one k-point, with the atoms held where r²SCAN left them after a search in PBEsol, and corrected for its size", "program": "VASP 6.6.1, with our DFT code for the band gap and the permittivities, and pydefect 0.10.1 for the correction"}, "notes": ["Charges from +1 to −1 were calculated, in a supercell of 70 atoms whose images lie 12.4 Å apart. There, at one mean-value k-point, away from Γ, VASP relaxed twelve defect structures with PBEsol, and then, with r²SCAN, the best at each charge that the defect held. A relaxation stops, often at its first step in the second functional, once it is predicted to gain under 4 meV more in the first or 8 meV in the second, and that gain is counted. One that runs out of steps may have up to 50 meV left. The size correction (after Kumagai and Oba) uses a static permittivity of 23 to 31 by axis. Of three sites it is on the one that is lowest at a charge of −1, by 0.02 and 0.26 eV in PBEsol. Its other charges were started only there, and on another site its levels may differ.", "Only the nearest neighbours are listed, so longer bonds may be left out.", "A shallow level's depth isn't the hybrid's own, since the model takes its mass and permittivity from the study in r²SCAN."], "caution": "Some of these results are doubtful; see the notes after them.", "values": {"host_band_gap_eV": 1.3, "stable_charges": [0, -1], "transition_levels": [{"charges": "0/-1", "above_valence_band_eV": 0.0, "below_conduction_band_eV": 1.3, "kind": "shallow acceptor"}]}, "structure": {"cell": {"a": 13.893, "b": 4.123, "c": 12.379, "beta": 118.66}, "sites": [["La", "4i", 0.1192, 0, 0.4442], ["La", "4i", 0.1279, 0, 0.8989], ["La", "4i", 0.3462, 0, 0.7933], ["Sb", "4i", 0.377, 0, 0.317], ["O", "4i", 0.064, 0, 0.2024], ["O", "4i", 0.3104, 0, 0.589], ["O", "4i", 0.3392, 0, 0.9883]], "relaxed_in": "r²SCAN", "starting_structure": "a measured one from the Crystallography Open Database"}, "ground_state": {"method": "r²SCAN", "program": "our DFT code", "energy_above_hull_meV_per_atom": 0, "magnetic_order": "none"}, "notes_on_the_results": {"notes": ["VASP then ran HSE06 on two of the defect's structures and on the perfect cell, with the atoms held. Those are the states that were stable in r²SCAN or might become so, and the hybrid hasn't tested any other charge. The valence-band top is the perfect cell's highest level, moved by r²SCAN's step from its k-point to the true top, and the gap of 1.3 eV is HSE06's by our DFT code. These values leave out spin–orbit coupling, which narrows the ground state's gap by 0.03 eV.", "As the Fermi level rises through the gap, the defect's charge goes from 0 to −1. (0/−1) is shallow: no deeper state of its hole was found, and a hydrogen-like model with a calculated band mass of 0.39 free-electron masses binds it by under 0.01 eV. No positive state was found to be stable in the gap.", "Counting from the valence-band top, the study from r²SCAN's energies, in the same gap, has (0/−1) shallow, under 0.01 eV from the valence-band top by a hydrogen-like model.", "At a charge of −1, it has 4 La at 2.37 to 2.52 Å, where O had 4 La at 2.41 to 2.59 Å.", "In HSE06 some of the charge is in a band at a charge of 0, so that state is left out.", "Much of the conduction-band bottom lies on La, whose 4f levels r²SCAN misplaces, so the defect's levels are less sure than usual.", "These further numbers aren't settled. A state at a charge of 0 isn't counted, since some of the charge is in a band. If it is counted, then by HSE06's own states, at 0 and −1, (0/−1) lies 0.14 eV above the valence-band top. The energy of so spread a hole depends on the cell. At its one k-point, the perfect crystal's highest filled level lies 0.04 eV below the valence-band top, and the hole gains up to 0.08 eV by exchange with itself.", "The remaining notes are on the crystal's structure and ground state.", "At its size, the gap in r²SCAN is typically 20 to 40% too narrow, by our tests, and can be under half the real one."], "on_the_method": {"known_error": "Only two deep acceptors' levels were checked, which were 0.06 and 0.13 eV deeper than measured."}}, "run_times": {"this_property": ["Our DFT code, HSE06 single point with band energies (14 atoms, 54 k-points, bands at 4 k-points): 6.5 min on 16 vCPUs (AMD EPYC).", "Our DFT code, r²SCAN single point with band energies (14 atoms, 100 k-points, bands at 4 k-points): 23 s on 4 vCPUs (AMD EPYC).", "Our DFT code, r²SCAN DFPT Γ-point phonons, permittivity and Born charges with their ground state (14 atoms, 80 k-points, 405-point k-mesh for the density and further k-points of its own for the field's response): 3.0 min on 16 vCPUs (AMD EPYC).", "pydefect, finite-size charge corrections, 12 runs: 2 to 3 s each on 4 vCPUs, summing to 29 s.", "Its runs, timed or not, include those on the perfect crystal, and the semilocal search for the defect's structures."]}}